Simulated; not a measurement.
{"formula": "CaMgGe", "space_group": "Pnma", "property": "surface energy and band edges", "of": {"face": "(1 0 1)", "termination": "CaGe, with Ca at 0.24 Å beneath it as cut"}, "method": {"name": "r²SCAN on a slab, with HSE06 for the band edges that are marked so", "program": "dft", "known_error": "In our tests on ten faces, ionisation energies were on average 0.4 eV off in HSE06 and 0.8 in r²SCAN, and up to 1.1 and 1.7 too low (MgO), and seven faces' affinities 0.3 and 0.4 eV off on average, and up to 0.9 and 1.2; the surface energy is untested."}, "notes": ["The band edges given are the crystal's own.", "The surface stress is rough: in our test on one face of a metal, it went from 0.8 to 1.9 N/m with the mesh and the thickness.", "The slab is bare and stoichiometric. A learned potential (PET-OMat) chose its cut and starting positions, from which r²SCAN relaxed it, with its middle held. A reconstruction may have been missed."], "caution": "Some of these results are doubtful; see the notes after them.", "values": {"surface_energy_J_per_m2": 0.89, "ionisation_energy_eV": 2.85, "electron_affinity_eV": 2.65, "ionisation_energy_hse06_eV": 2.91, "electron_affinity_hse06_eV": 2.62, "work_function_eV": 2.75, "gap_at_face_eV": 0.0, "tensile_surface_stress_averaged_over_directions_N_per_m": 0.2, "outer_atoms_move_out_from_slab_middle_A": {"Ca": 0.1, "Ge": -0.1}}, "structure": {"cell": {"a": 7.5, "b": 4.439, "c": 8.33}, "sites": [["Ca", "4c", 0.0197, 0.25, 0.1805], ["Mg", "4c", 0.1428, 0.25, 0.5634], ["Ge", "4c", 0.2691, 0.25, 0.8856]], "relaxed_in": "r²SCAN", "starting_structure": "a calculated one from the Materials Project", "slab": {"atoms": 36, "thickness_A": 16.7, "surface_cell": {"a": 4.44, "b": 11.21, "gamma": 90.0}}}, "ground_state": {"method": "r²SCAN", "program": "dft", "energy_above_hull_meV_per_atom": 0, "magnetic_order": "none"}, "notes_on_the_results": {"notes": ["The face has states of its own at the Fermi level. Moments or a larger reconstruction could open a gap and lower the energy.", "HSE06 was run on a mesh that is coarse for a slab with no gap, so its band edges are less sure.", "The cut breaks 12.1 Ca–Ge (3.09 to 3.15 Å) and 4.0 Mg–Ge (2.85 Å) bonds per nm², besides 12.1 Ca–Mg (3.48 to 3.50 Å) and 8.0 Ca–Ca (3.75 Å) contacts, for the two new faces together.", "The remaining notes are on the crystal's structure and ground state.", "Learned potentials relaxed some other structures of this formula and put them higher, and DFT didn't calculate them, so one may still be lower.", "In r²SCAN, a gap as narrow as this crystal's is often half the real one, or less."]}, "run_times": {"this_property": ["The learned potential PET-OMat, first guess at the structure, which DFT may not use (12 atoms): 9 s on 4 vCPUs (Intel Xeon).", "The learned potential PET-OMat, screening and relaxations of candidate slabs, 3 runs (at most 128 atoms): from 36 s (1 face) to 3.7 min (13 faces) on 16 vCPUs (AMD EPYC), summing to 4.9 min.", "r²SCAN relaxation in a fixed cell, 7 runs (cell with vacuum): from 14 s (24 atoms, 15 k-points, 5 steps) to 58 s (36 atoms, 36 k-points, 4 steps) on 16 vCPUs (AMD EPYC), summing to 3.0 min.", "r²SCAN single point, 6 runs: from 13 s (24 atoms, 28 k-points, cell with vacuum) to 49 s (36 atoms, 65 k-points, cell with vacuum) on 16 vCPUs (AMD EPYC), summing to 2.7 min.", "r²SCAN single point, 6 runs: from 14 s (12 atoms, 140 k-points) to 54 s (24 atoms, 28 k-points, cell with vacuum) on 4 vCPUs (AMD EPYC), summing to 2.5 min.", "r²SCAN single point with band energies, 3 runs (36 atoms, cell with vacuum): from 44 s (28 k-points, bands at 26 k-points) to 77 s (65 k-points, bands at 21 k-points) on 16 vCPUs (AMD EPYC), summing to 3.1 min.", "r²SCAN single point with band energies, 2 runs (12 atoms, bands at 1 k-point): 10 s (54 k-points) and 11 s (72 k-points) on 4 vCPUs (AMD EPYC).", "HSE06 single point with band energies, 2 runs (12 atoms, 54 k-points, bands at 4 k-points): 28 s each on 16 vCPUs (AMD EPYC).", "HSE06 single point, 3 runs (24 atoms, cell with vacuum): from 55 s (8 k-points) to 71 s (12 k-points) on 16 vCPUs (AMD EPYC), summing to 3.2 min.", "Together these used 5.0 vCPU-hours.", "These runs were for 3 cuts of its faces together."]}}